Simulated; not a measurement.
{"material": "amorphous SiO₂/largely crystalline HfO₂ with an oxide layer of 75% Li and 25% Sr", "family": "dipole layers between amorphous silica and largely crystalline hafnia", "design": {"dopant": "Sr", "codopant": "Li", "share": 75}, "added_cations_1e14_per_cm2": {"Li": 5.44, "Sr": 1.81}, "method": "Learned potentials made this structure. NEP89 quenched the two films, and PET-MAD relaxed them, and then, with every mass set to 25 u, melted the middle of the stack at 5000 K, held it at 3200 K for 4.5 ps, cooled it to 1400 K in 9 ps and then to 100 K, and relaxed it. r²SCAN at 500 eV (PAW, Γ point, dipole correction) then relaxed it for up to 12 steps, towards 0.12 eV/Å. Atoms tagged 0 stayed where the potentials put them, and those tagged 2 moved as one body. The undoped stacks' and crystalline oxides' values were calculated beforehand in the DFT code, with the same PAW files. A threshold shift is the vacuum step of a blank, which is the same stack with a layer of HfO₂, less this stack's.", "check_against_measurements": "This method missed its check: for six elements, differences between mean shifts were 0.32 V off, where 0.25 was allowed and predicting no change gives 0.44. That supports a large change's direction, and not its size. The other quantities are unchecked. No measured shift was compared for Li. Measured with Sr alone, in other stacks: the most negative of five caps of unknown dose (Kirsch et al., Applied Physics Letters, 2008), whose shifts were 0.25 to 0.6 V in size (Sivasubramani et al., VLSI Symposium 2007).", "limits": "There is no silicon channel, gate metal or fixed charge, and the layer was put at the interface by hand. The potentials have no explicit long-range electrostatics. PET-MAD's energies favour large dipoles more than r²SCAN's do, so it probably exaggerates differences between layers. The slab's free faces can set its gap. The melt's height is fixed by an assumed volume for each oxide, which the added thickness mostly repeats.", "note": "This is one small glass. Its step scatters from glass to glass by 0.6 to 1.2 V, depending on the layer, so only the mean of many is a prediction. A state's shares are as the DFT code divides it among the atoms, and another division would give other shares.", "zero_of_the_shifts": "The blank only adds HfO₂ to HfO₂, which should shift nothing, yet its vacuum step lies 0.26 ± 0.05 V from that of the stack with no layer, for an unknown cause. So the zero of these shifts is unsure by about that much, and those from the blank were mostly more negative than the measured ones.", "threshold_shift_of_all_cells_V": {"mean": -1.035, "standard_error": 0.076, "cells": 128, "mean_from_the_stack_with_no_layer": -0.77}, "r2SCAN": {"vacuum_step_hafnia_less_silica_eV": -1.351, "slab_gap_eV": 4.057, "highest_filled_state_shares": {"O": 0.93, "Si": 0.05, "Hf": 0.0, "Sr": 0.0, "Li": 0.02}, "lowest_empty_state_shares": {"O": 0.39, "Si": 0.0, "Hf": 0.61, "Sr": 0.0, "Li": 0.0}, "threshold_shift_V": 0.401, "largest_force_left_eV_per_angstrom": 0.098, "dopants": {"Li": {"effective_coordination_number": 2.68, "oxygen_bond_angstrom": 1.917, "share_of_its_oxygens_on_Si": 0.67, "share_of_its_oxygens_on_Hf": 0.4}, "Sr": {"effective_coordination_number": 6.09, "oxygen_bond_angstrom": 2.609, "share_of_its_oxygens_on_Si": 0.77, "share_of_its_oxygens_on_Hf": 0.38}}, "Si_O_Si_bridges": 41, "oxygens_on_one_Si": 14, "O_O_bonds": 0}, "structure_from_the_learned_potentials": {"cell_angstrom": [10.5, 10.5, 28.0], "elements": "O O O O Si O O Si O O O Si O O Si O O Si O O O O O O O O O O Si O Si O Si O O Si O Si O O O O Si O Si O O Si O O Si Si Si O O Si O O O O O Si Si O Si Si O Si Si Si O O O O O O O O O O Hf Hf Hf Hf Hf O Hf O O Hf Hf O O O O O O O O Hf O O O Hf Hf O Hf O O Hf Hf O Hf O O Hf O O O O O O Hf O O Hf Hf Hf O O Hf Hf Hf O Hf O O O O O O O O O Sr Sr O O O Li O Li Li Li Li Li O", "tags": "0100001010110000100011001011011001110111011010101010100011111110001101102121212122212111221212222211221212211112222121111221121121112222111112211111111111111", "positions_angstrom": [[1.927, 1.31, 7.745], [7.552, 7.806, 10.051], [3.949, 4.829, 5.974], [0.362, 1.265, 5.624], [1.901, 1.433, 6.113], [4.692, 8.739, 5.49], [4.242, 3.558, 12.761], [2.369, 4.428, 6.104], [4.302, 0.268, 11.396], [0.579, 6.617, 7.548], [9.157, 6.929, 12.009], [4.546, 3.303, 14.278], [9.398, 4.539, 7.325], [5.057, 4.369, 8.175], [8.849, 8.543, 6.17], [2.846, 0.21, 5.598], [9.874, 10.168, 14.819], [0.757, 1.27, 8.862], [10.086, 7.746, 5.449], [2.122, 8.178, 5.969], [10.498, 9.189, 12.478], [8.876, 3.266, 10.823], [7.41, 8.107, 5.537], [7.438, 3.297, 8.551], [4.222, 2.467, 9.935], [5.612, 6.641, 6.784], [4.718, 8.477, 10.08], [1.407, 7.216, 11.641], [5.364, 5.053, 6.744], [0.72, 3.957, 11.973], [4.137, 0.698, 15.446], [6.166, 9.104, 7.608], [8.04, 3.655, 7.073], [3.659, 5.031, 10.42], [0.152, 5.096, 9.67], [8.714, 8.639, 9.311], [9.86, 1.13, 8.057], [9.886, 10.492, 13.205], [6.523, 9.492, 11.781], [0.721, 2.654, 9.723], [2.357, 2.89, 5.551], [8.338, 10.147, 9.85], [7.596, 3.925, 10.026], [6.804, 4.389, 6.263], [10.436, 3.756, 10.614], [1.598, 4.3, 7.56], [4.236, 8.4, 12.759], [5.981, 8.136, 6.3], [6.65, 1.442, 10.888], [1.528, 5.65, 5.35], [5.138, 1.19, 10.312], [9.491, 1.085, 6.47], [4.672, 4.065, 9.728], [8.904, 10.156, 6.018], [3.611, 9.394, 7.796], [0.962, 7.053, 6.031], [0.808, 2.538, 16.349], [10.163, 8.256, 9.986], [8.062, 5.462, 9.994], [1.191, 0.189, 9.937], [6.088, 4.012, 10.597], [7.55, 0.114, 11.212], [4.919, 9.185, 11.612], [8.875, 8.168, 7.744], [4.966, 9.235, 8.687], [0.256, 5.11, 8.063], [3.174, 3.515, 15.158], [7.765, 6.598, 11.119], [3.306, 9.262, 6.197], [10.46, 7.832, 11.561], [5.318, 0.29, 9.021], [8.444, 2.309, 6.25], [2.487, 6.585, 22.588], [2.33, 0.118, 19.07], [2.483, 1.336, 22.591], [8.12, 7.716, 16.516], [5.985, 9.025, 22.647], [9.272, 4.011, 14.899], [4.232, 1.375, 20.637], [2.793, 0.257, 14.632], [9.486, 5.214, 21.117], [4.235, 2.628, 22.221], [0.736, 7.877, 22.219], [9.632, 4.003, 16.78], [7.734, 7.878, 22.219], [8.558, 0.46, 12.432], [0.645, 6.602, 18.451], [9.521, 0.081, 18.987], [7.734, 1.378, 20.636], [0.735, 2.627, 22.22], [0.692, 1.427, 18.509], [2.486, 9.026, 22.651], [4.159, 4.54, 17.617], [0.737, 4.099, 20.831], [0.731, 1.377, 20.635], [2.486, 3.777, 22.649], [9.484, 6.582, 22.589], [7.732, 6.628, 20.634], [7.905, 5.11, 16.937], [1.021, 0.864, 15.265], [5.983, 6.584, 22.589], [9.485, 3.773, 22.642], [0.417, 1.29, 13.297], [2.488, 10.464, 21.122], [9.608, 9.14, 17.266], [5.985, 1.335, 22.591], [5.985, 5.214, 21.118], [2.107, 2.872, 18.662], [9.415, 7.878, 18.827], [7.873, 6.572, 18.484], [4.06, 10.329, 18.207], [7.735, 9.351, 20.831], [5.985, 10.464, 21.121], [9.486, 9.022, 22.642], [5.986, 3.776, 22.646], [7.68, 1.156, 18.434], [4.233, 6.625, 20.632], [9.357, 2.434, 18.061], [6.354, 7.96, 18.674], [0.66, 0.031, 17.028], [6.123, 5.359, 18.982], [4.235, 4.099, 20.832], [4.235, 7.876, 22.219], [7.727, 10.176, 17.082], [5.583, 6.606, 16.602], [7.736, 2.628, 22.22], [6.294, 8.543, 16.813], [6.035, 4.33, 16.944], [4.235, 9.349, 20.832], [3.929, 8.41, 17.875], [2.39, 3.839, 16.952], [4.439, 6.57, 18.455], [9.487, 10.464, 21.119], [0.739, 9.35, 20.832], [2.486, 5.214, 21.119], [7.735, 4.1, 20.83], [5.874, 0.21, 18.989], [9.556, 5.311, 18.906], [6.576, 2.58, 17.599], [0.647, 7.876, 16.993], [2.516, 5.929, 18.924], [9.485, 1.332, 22.592], [0.734, 6.625, 20.634], [0.827, 5.114, 16.938], [2.401, 2.044, 11.774], [7.707, 5.852, 14.376], [3.558, 1.315, 16.873], [5.774, 4.194, 14.953], [4.997, 1.729, 14.579], [3.918, 2.869, 19.29], [5.01, 9.977, 16.075], [5.041, 5.158, 11.971], [2.026, 5.531, 11.116], [10.195, 3.353, 13.426], [1.541, 8.957, 9.645], [2.541, 8.004, 12.852], [6.693, 6.216, 12.215]]}, "structure_after_r2SCAN": {"cell_angstrom": [10.5, 10.5, 28.0], "elements": "O O O O Si O O Si O O O Si O O Si O O Si O O O O O O O O O O Si O Si O Si O O Si O Si O O O O Si O Si O O Si O O Si Si Si O O Si O O O O O Si Si O Si Si O Si Si Si O O O O O O O O O O Hf Hf Hf Hf Hf O Hf O O Hf Hf O O O O O O O O Hf O O O Hf Hf O Hf O O Hf Hf O Hf O O Hf O O O O O O Hf O O Hf Hf Hf O O Hf Hf Hf O Hf O O O O O O O O O Sr Sr O O O Li O Li Li Li Li Li O", "tags": "0100001010110000100011001011011001110111011010101010100011111110001101102121212122212111221212222211221212211112222121111221121121112222111112211111111111111", "positions_angstrom": [[1.927, 1.31, 7.745], [7.498, 7.817, 10.024], [3.949, 4.829, 5.974], [0.362, 1.265, 5.624], [1.901, 1.433, 6.113], [4.692, 8.739, 5.49], [4.129, 3.565, 12.698], [2.369, 4.428, 6.104], [4.238, 0.29, 11.365], [0.579, 6.617, 7.548], [9.076, 6.907, 11.99], [4.413, 3.362, 14.228], [9.398, 4.539, 7.325], [5.057, 4.369, 8.175], [8.849, 8.543, 6.17], [2.846, 0.21, 5.598], [9.707, 10.169, 14.79], [0.757, 1.27, 8.862], [10.086, 7.746, 5.449], [2.122, 8.178, 5.969], [10.388, 9.162, 12.486], [8.831, 3.288, 10.832], [7.41, 8.107, 5.537], [7.438, 3.297, 8.551], [4.165, 2.484, 9.901], [5.612, 6.641, 6.784], [4.676, 8.484, 10.075], [1.327, 7.186, 11.664], [5.364, 5.053, 6.744], [0.675, 3.936, 11.969], [3.991, 0.799, 15.443], [6.166, 9.104, 7.608], [8.04, 3.655, 7.073], [3.623, 5.071, 10.383], [0.121, 5.096, 9.668], [8.673, 8.647, 9.302], [9.86, 1.13, 8.057], [9.77, 10.475, 13.18], [6.446, 9.516, 11.761], [0.68, 2.659, 9.709], [2.357, 2.89, 5.551], [8.274, 10.155, 9.822], [7.549, 3.931, 10.022], [6.804, 4.389, 6.263], [10.396, 3.755, 10.605], [1.598, 4.3, 7.56], [4.14, 8.45, 12.738], [5.981, 8.136, 6.3], [6.588, 1.468, 10.87], [1.528, 5.65, 5.35], [5.081, 1.213, 10.29], [9.491, 1.085, 6.47], [4.629, 4.078, 9.715], [8.904, 10.156, 6.018], [3.611, 9.394, 7.796], [0.962, 7.053, 6.031], [0.656, 2.551, 16.287], [10.11, 8.261, 9.998], [7.996, 5.472, 9.974], [1.189, 0.201, 9.951], [6.04, 4.009, 10.591], [7.472, 0.128, 11.172], [4.841, 9.214, 11.59], [8.875, 8.168, 7.744], [4.966, 9.235, 8.687], [0.256, 5.11, 8.063], [3.033, 3.591, 15.091], [7.687, 6.608, 11.09], [3.306, 9.262, 6.197], [10.384, 7.808, 11.567], [5.305, 0.292, 9.02], [8.444, 2.309, 6.25], [2.303, 6.611, 22.525], [2.147, 0.14, 19.006], [2.299, 1.362, 22.528], [7.926, 7.742, 16.478], [5.801, 9.051, 22.583], [9.127, 4.01, 14.837], [4.048, 1.401, 20.573], [2.664, 0.345, 14.617], [9.302, 5.24, 21.053], [4.051, 2.654, 22.157], [0.552, 7.903, 22.155], [9.457, 4.011, 16.716], [7.55, 7.904, 22.155], [8.467, 0.468, 12.396], [0.463, 6.615, 18.373], [9.345, 0.1, 18.926], [7.55, 1.404, 20.572], [0.552, 2.653, 22.156], [0.523, 1.441, 18.456], [2.302, 9.051, 22.587], [3.99, 4.561, 17.569], [0.553, 4.125, 20.767], [0.547, 1.402, 20.571], [2.302, 3.802, 22.585], [9.3, 6.608, 22.525], [7.548, 6.653, 20.57], [7.743, 5.142, 16.869], [0.865, 0.88, 15.232], [5.8, 6.61, 22.525], [9.302, 3.799, 22.578], [0.301, 1.267, 13.264], [2.304, 10.49, 21.058], [9.435, 9.159, 17.204], [5.801, 1.361, 22.528], [5.801, 5.24, 21.054], [1.91, 2.914, 18.615], [9.248, 7.906, 18.766], [7.703, 6.603, 18.424], [3.888, 10.374, 18.164], [7.551, 9.376, 20.767], [5.801, 10.49, 21.057], [9.302, 9.048, 22.578], [5.802, 3.802, 22.582], [7.508, 1.183, 18.366], [4.049, 6.651, 20.568], [9.184, 2.432, 17.976], [6.18, 7.986, 18.633], [0.504, 0.037, 16.978], [5.957, 5.386, 18.914], [4.051, 4.124, 20.768], [4.051, 7.902, 22.155], [7.56, 10.209, 17.017], [5.402, 6.644, 16.565], [7.552, 2.654, 22.156], [6.107, 8.585, 16.782], [5.872, 4.366, 16.892], [4.051, 9.374, 20.768], [3.772, 8.452, 17.843], [2.226, 3.859, 16.895], [4.26, 6.6, 18.39], [9.303, 10.489, 21.055], [0.555, 9.376, 20.769], [2.302, 5.239, 21.055], [7.551, 4.126, 20.766], [5.706, 0.229, 18.928], [9.374, 5.332, 18.851], [6.412, 2.61, 17.532], [0.446, 7.871, 16.893], [2.332, 5.964, 18.857], [9.302, 1.357, 22.528], [0.55, 6.65, 20.571], [0.648, 5.122, 16.884], [2.318, 1.99, 11.761], [7.61, 5.901, 14.342], [3.414, 1.432, 16.866], [5.625, 4.268, 14.894], [4.883, 1.801, 14.576], [3.732, 2.917, 19.223], [4.818, 10.057, 16.091], [4.963, 5.18, 11.94], [1.982, 5.502, 11.137], [10.05, 3.327, 13.366], [1.499, 8.948, 9.688], [2.477, 7.927, 12.894], [6.595, 6.255, 12.175]]}, "run_times": ["melt and quench of 2 cells with the learned potential PET-MAD, 64 runs (157 atoms): 3,216 to 5,076 s each on 4 vCPUs (AMD EPYC).", "r²SCAN relaxation, 128 runs (157 atoms): 80 to 782 s each on 16 vCPUs (AMD EPYC, Intel Xeon).", "HSE06 single point, 4 runs (157 atoms): 375 to 654 s each on 16 vCPUs (AMD EPYC)."]}